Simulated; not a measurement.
{"material": "amorphous SiO₂/largely crystalline HfO₂ with an oxide layer of 75% Ga and 25% W", "family": "dipole layers between amorphous silica and largely crystalline hafnia", "design": {"dopant": "W", "codopant": "Ga", "share": 75}, "added_cations_1e14_per_cm2": {"Ga": 5.44, "W": 1.81}, "method": "Learned potentials made this structure. NEP89 quenched the two films, and PET-MAD relaxed them, and then, with every mass set to 25 u, melted the middle of the stack at 5000 K, held it at 3200 K for 4.5 ps, cooled it to 1400 K in 9 ps and then to 100 K, and relaxed it. r²SCAN at 500 eV (PAW, Γ point, dipole correction) then relaxed it for up to 12 steps, towards 0.12 eV/Å. Atoms tagged 0 stayed where the potentials put them, and those tagged 2 moved as one body. The undoped stacks' and crystalline oxides' values were calculated beforehand in the DFT code, with the same PAW files. A threshold shift is the vacuum step of a blank, which is the same stack with a layer of HfO₂, less this stack's.", "check_against_measurements": "This method missed its check: for six elements, differences between mean shifts were 0.32 V off, where 0.25 was allowed and predicting no change gives 0.44. That supports a large change's direction, and not its size. The other quantities are unchecked. No measured shift was compared for Ga. No measured shift was compared for W.", "limits": "There is no silicon channel, gate metal or fixed charge, and the layer was put at the interface by hand. The potentials have no explicit long-range electrostatics. PET-MAD's energies favour large dipoles more than r²SCAN's do, so it probably exaggerates differences between layers. The slab's free faces can set its gap. The melt's height is fixed by an assumed volume for each oxide, which the added thickness mostly repeats.", "note": "This is one small glass. Its step scatters from glass to glass by 0.6 to 1.2 V, depending on the layer, so only the mean of many is a prediction. A state's shares are as the DFT code divides it among the atoms, and another division would give other shares.", "zero_of_the_shifts": "The blank only adds HfO₂ to HfO₂, which should shift nothing, yet its vacuum step lies 0.26 ± 0.05 V from that of the stack with no layer, for an unknown cause. So the zero of these shifts is unsure by about that much, and those from the blank were mostly more negative than the measured ones.", "threshold_shift_of_all_cells_V": {"mean": 0.185, "standard_error": 0.071, "cells": 127, "mean_from_the_stack_with_no_layer": 0.453}, "r2SCAN": {"vacuum_step_hafnia_less_silica_eV": -2.3, "slab_gap_eV": 2.777, "highest_filled_state_shares": {"O": 0.96, "Si": 0.03, "Hf": 0.0, "Ga": 0.01, "W": 0.0}, "lowest_empty_state_shares": {"O": 0.36, "Si": 0.0, "Hf": 0.03, "Ga": 0.03, "W": 0.58}, "threshold_shift_V": 0.948, "largest_force_left_eV_per_angstrom": 0.104, "dopants": {"Ga": {"effective_coordination_number": 3.75, "oxygen_bond_angstrom": 1.843, "share_of_its_oxygens_on_Si": 0.29, "share_of_its_oxygens_on_Hf": 0.57}, "W": {"effective_coordination_number": 4.64, "oxygen_bond_angstrom": 1.856, "share_of_its_oxygens_on_Si": 0.0, "share_of_its_oxygens_on_Hf": 0.82}}, "Si_O_Si_bridges": 45, "oxygens_on_one_Si": 6, "O_O_bonds": 0}, "structure_from_the_learned_potentials": {"cell_angstrom": [10.5, 10.5, 29.0], "elements": "O O O O Si O O Si O Si O Si O O O O O Si Si O O Si Si Si O Si O O O Si O O O Si Si O O O Si O Si O O Si O Si O O Si O O O O O Si O O O O O O Si O Si Si O O O Si O O Si O O Hf O O O O O Hf O Hf Hf O O O Hf Hf O Hf Hf O O Hf Hf O O O O O O O O O Hf O O Hf Hf O O O O O O O Hf O O O Hf Hf Hf O Hf Hf O O O Hf O O O Hf O O O Hf O Hf O Hf O Ga O W O W Ga O O Ga O O O Ga Ga O O O O O Ga O O O", "tags": "11101010110011101010101001111111010100000111000000000001100111001111000111221212221211212222211111112212122121221211212111211122221221122111212211111111111111111111111", "positions_angstrom": [[2.589, 6.014, 11.556], [7.868, 8.039, 9.979], [9.758, 2.103, 12.151], [5.884, 2.443, 5.599], [0.702, 1.622, 11.567], [0.564, 1.267, 5.514], [7.143, 1.321, 12.137], [8.22, 1.629, 8.399], [8.957, 5.87, 9.062], [3.712, 5.41, 10.577], [4.979, 0.571, 7.364], [3.121, 4.092, 7.782], [5.571, 9.745, 12.32], [0.559, 9.003, 10.075], [2.202, 7.094, 18.215], [8.508, 2.124, 5.359], [9.343, 8.975, 12.026], [9.2, 8.319, 5.976], [1.465, 8.068, 9.11], [8.0, 7.351, 5.37], [5.639, 0.74, 10.047], [5.835, 0.018, 8.617], [8.359, 7.775, 11.535], [1.862, 1.843, 8.876], [3.276, 1.653, 5.73], [4.413, 7.784, 9.152], [8.39, 2.006, 9.927], [3.174, 4.98, 9.12], [0.06, 4.431, 10.841], [2.478, 6.918, 12.906], [7.888, 3.839, 11.852], [0.922, 6.573, 9.444], [7.012, 6.582, 7.647], [10.181, 5.796, 10.104], [3.934, 6.487, 6.269], [2.977, 8.357, 9.637], [9.583, 1.3, 7.596], [5.411, 6.386, 5.574], [4.66, 1.943, 6.549], [0.157, 7.94, 5.327], [6.974, 6.236, 6.046], [0.932, 0.111, 12.098], [3.18, 1.986, 9.83], [8.242, 2.317, 11.504], [1.915, 0.639, 7.785], [9.534, 1.0, 5.992], [1.792, 3.168, 7.914], [2.84, 7.321, 5.41], [8.152, 7.243, 8.607], [7.395, 0.229, 8.211], [2.162, 9.77, 5.524], [4.149, 7.168, 7.71], [7.429, 4.682, 5.728], [3.195, 5.057, 6.494], [1.643, 8.293, 5.906], [4.484, 1.633, 12.162], [4.812, 6.609, 10.239], [9.048, 9.944, 5.725], [7.467, 2.858, 7.641], [9.429, 6.487, 11.493], [4.173, 4.02, 11.276], [5.714, 0.682, 11.683], [4.41, 3.12, 7.638], [1.981, 0.748, 6.139], [3.454, 2.555, 11.343], [0.663, 1.632, 9.935], [5.494, 8.954, 8.912], [1.978, 2.522, 12.071], [7.337, 3.072, 6.033], [9.196, 7.953, 7.579], [1.437, 8.235, 7.504], [0.451, 9.129, 11.712], [5.65, 4.751, 14.973], [0.509, 8.918, 20.09], [2.233, 0.726, 23.245], [0.48, 7.125, 23.669], [9.228, 3.858, 18.092], [2.236, 9.973, 21.661], [7.559, 8.927, 20.047], [5.734, 9.98, 21.657], [9.232, 0.728, 23.243], [5.733, 7.454, 21.858], [9.293, 10.041, 19.532], [5.733, 0.73, 23.242], [3.953, 6.347, 16.343], [1.354, 9.517, 17.859], [5.733, 2.204, 21.852], [4.237, 7.67, 18.131], [7.484, 8.567, 22.141], [7.484, 4.685, 23.614], [5.732, 5.98, 23.246], [0.484, 3.313, 22.143], [3.984, 4.684, 23.618], [7.815, 5.87, 16.057], [9.32, 4.372, 15.951], [0.504, 2.561, 18.388], [6.018, 1.112, 17.772], [3.907, 3.655, 20.057], [4.071, 6.135, 19.568], [1.337, 8.053, 12.548], [0.483, 4.683, 23.614], [9.234, 7.448, 21.848], [0.643, 1.027, 19.773], [7.486, 7.127, 23.668], [5.268, 3.551, 17.878], [7.484, 3.317, 22.14], [2.233, 7.446, 21.855], [3.95, 8.803, 19.855], [3.982, 8.565, 22.145], [7.684, 2.255, 18.277], [7.483, 9.935, 23.616], [0.482, 9.932, 23.612], [0.174, 5.934, 16.66], [2.233, 2.196, 21.854], [4.058, 0.786, 19.578], [3.694, 9.202, 16.642], [3.981, 7.126, 23.673], [5.736, 4.965, 19.513], [9.234, 2.199, 21.854], [0.172, 6.305, 19.26], [7.41, 6.048, 19.728], [2.112, 5.37, 19.599], [3.982, 3.316, 22.143], [5.508, 2.913, 15.931], [7.368, 3.509, 19.9], [2.162, 10.252, 19.574], [2.232, 5.976, 23.247], [5.732, 4.732, 21.659], [3.982, 1.876, 23.669], [3.984, 9.934, 23.618], [5.947, 10.194, 19.555], [7.482, 1.877, 23.667], [9.23, 9.976, 21.658], [0.512, 3.775, 20.028], [9.097, 5.135, 19.676], [9.234, 4.726, 21.657], [0.483, 1.874, 23.672], [9.391, 1.22, 18.042], [2.323, 5.297, 15.995], [3.915, 7.546, 13.226], [9.233, 5.979, 23.241], [7.538, 3.044, 16.235], [0.484, 8.562, 22.14], [2.235, 4.725, 21.662], [5.187, 10.304, 16.584], [3.326, 3.502, 15.626], [6.058, 6.237, 15.905], [1.798, 0.597, 15.083], [0.447, 7.622, 17.611], [9.457, 4.608, 12.334], [5.893, 6.369, 17.761], [2.059, 4.349, 17.965], [2.082, 2.153, 15.856], [5.818, 9.052, 17.857], [9.645, 4.614, 14.098], [7.151, 7.385, 12.485], [5.592, 8.122, 13.042], [1.999, 9.657, 16.077], [9.434, 8.506, 17.99], [0.984, 8.102, 15.911], [0.484, 3.108, 16.243], [2.034, 5.966, 14.164], [5.09, 1.097, 15.33], [3.921, 2.409, 18.724], [6.002, 7.754, 14.978], [7.602, 0.858, 19.765], [2.396, 1.741, 17.788]]}, "structure_after_r2SCAN": {"cell_angstrom": [10.5, 10.5, 29.0], "elements": "O O O O Si O O Si O Si O Si O O O O O Si Si O O Si Si Si O Si O O O Si O O O Si Si O O O Si O Si O O Si O Si O O Si O O O O O Si O O O O O O Si O Si Si O O O Si O O Si O O Hf O O O O O Hf O Hf Hf O O O Hf Hf O Hf Hf O O Hf Hf O O O O O O O O O Hf O O Hf Hf O O O O O O O Hf O O O Hf Hf Hf O Hf Hf O O O Hf O O O Hf O O O Hf O Hf O Hf O Ga O W O W Ga O O Ga O O O Ga Ga O O O O O Ga O O O", "tags": "11101010110011101010101001111111010100000111000000000001100111001111000111221212221211212222211111112212122121221211212111211122221221122111212211111111111111111111111", "positions_angstrom": [[2.642, 6.029, 11.594], [7.879, 8.063, 9.964], [9.764, 2.196, 12.152], [5.884, 2.443, 5.599], [0.704, 1.709, 11.558], [0.564, 1.267, 5.514], [7.139, 1.391, 12.103], [8.22, 1.629, 8.399], [8.971, 5.879, 9.044], [3.73, 5.418, 10.57], [4.979, 0.571, 7.364], [3.121, 4.092, 7.782], [5.625, 9.773, 12.032], [0.573, 9.11, 10.016], [2.5, 7.882, 17.914], [8.508, 2.124, 5.359], [9.375, 9.039, 11.986], [9.2, 8.319, 5.976], [1.478, 8.124, 9.102], [8.0, 7.351, 5.37], [5.647, 0.883, 9.962], [5.835, 0.018, 8.617], [8.408, 7.823, 11.504], [1.862, 1.843, 8.876], [3.276, 1.653, 5.73], [4.415, 7.793, 9.147], [8.413, 2.041, 9.919], [3.159, 4.979, 9.129], [0.074, 4.464, 10.792], [2.553, 7.082, 12.829], [7.884, 3.901, 11.843], [0.948, 6.635, 9.46], [7.012, 6.582, 7.647], [10.207, 5.834, 10.066], [3.934, 6.487, 6.269], [2.99, 8.382, 9.642], [9.583, 1.3, 7.596], [5.411, 6.386, 5.574], [4.66, 1.943, 6.549], [0.157, 7.94, 5.327], [6.974, 6.236, 6.046], [0.93, 0.2, 12.103], [3.174, 1.985, 9.828], [8.249, 2.38, 11.484], [1.915, 0.639, 7.785], [9.534, 1.0, 5.992], [1.792, 3.168, 7.914], [2.84, 7.321, 5.41], [8.152, 7.243, 8.607], [7.395, 0.229, 8.211], [2.162, 9.77, 5.524], [4.149, 7.168, 7.71], [7.429, 4.682, 5.728], [3.195, 5.057, 6.494], [1.643, 8.293, 5.906], [4.462, 1.627, 12.133], [4.825, 6.616, 10.225], [9.048, 9.944, 5.725], [7.467, 2.858, 7.641], [9.478, 6.55, 11.442], [4.204, 4.029, 11.265], [5.728, 0.774, 11.583], [4.41, 3.12, 7.638], [1.981, 0.748, 6.139], [3.454, 2.581, 11.325], [0.656, 1.67, 9.932], [5.493, 8.971, 8.944], [1.98, 2.61, 12.044], [7.337, 3.072, 6.033], [9.196, 7.953, 7.579], [1.437, 8.235, 7.504], [0.469, 9.231, 11.647], [5.966, 5.478, 14.919], [0.776, 9.961, 19.979], [2.504, 1.774, 23.127], [0.751, 8.173, 23.551], [9.51, 4.772, 18.0], [2.507, 11.021, 21.542], [7.83, 9.925, 19.92], [6.004, 11.028, 21.539], [9.503, 1.776, 23.125], [6.004, 8.501, 21.74], [9.552, 11.002, 19.407], [6.004, 1.778, 23.123], [4.279, 7.11, 16.224], [1.775, 10.367, 17.734], [6.004, 3.251, 21.733], [4.511, 8.595, 17.949], [7.755, 9.615, 22.023], [7.754, 5.733, 23.496], [6.004, 7.028, 23.128], [0.755, 4.361, 22.025], [4.255, 5.732, 23.499], [8.122, 6.69, 15.958], [9.551, 5.163, 15.831], [0.774, 3.511, 18.33], [6.228, 2.093, 17.533], [4.156, 4.674, 19.942], [4.353, 7.131, 19.437], [1.407, 8.168, 12.424], [0.754, 5.731, 23.496], [9.504, 8.496, 21.73], [0.913, 2.01, 19.68], [7.757, 8.175, 23.55], [5.657, 4.493, 17.845], [7.755, 4.365, 22.022], [2.504, 8.494, 21.736], [4.212, 9.791, 19.671], [4.253, 9.613, 22.026], [7.933, 3.237, 18.204], [7.754, 10.983, 23.498], [0.752, 10.98, 23.493], [0.362, 6.829, 16.575], [2.504, 3.244, 21.735], [4.372, 1.811, 19.521], [4.04, 10.009, 16.347], [4.252, 8.174, 23.555], [6.047, 5.976, 19.395], [9.505, 3.247, 21.735], [0.506, 7.292, 19.186], [7.724, 7.052, 19.6], [2.42, 6.33, 19.502], [4.253, 4.364, 22.024], [5.834, 3.636, 15.871], [7.676, 4.53, 19.815], [2.454, 11.257, 19.42], [2.504, 7.024, 23.128], [6.003, 5.779, 21.541], [4.253, 2.924, 23.551], [4.255, 10.982, 23.5], [6.162, 11.162, 19.409], [7.753, 2.925, 23.548], [9.502, 11.024, 21.54], [0.772, 4.768, 19.935], [9.399, 6.123, 19.545], [9.505, 5.773, 21.538], [0.754, 2.922, 23.554], [9.636, 2.153, 17.973], [2.653, 6.029, 16.036], [4.005, 7.682, 13.133], [9.504, 7.027, 23.122], [7.863, 3.884, 16.156], [0.755, 9.61, 22.022], [2.506, 5.773, 21.543], [5.531, 11.126, 16.336], [3.702, 4.239, 15.716], [6.345, 6.993, 15.802], [2.1, 1.462, 14.966], [0.718, 8.479, 17.406], [9.455, 4.685, 12.26], [6.193, 7.32, 17.644], [2.344, 5.171, 17.947], [2.35, 2.974, 15.813], [6.087, 10.002, 17.719], [9.726, 5.001, 13.975], [7.221, 7.42, 12.479], [5.668, 8.25, 12.89], [2.324, 10.501, 15.922], [9.773, 9.443, 17.844], [1.225, 9.013, 15.727], [0.831, 4.014, 16.192], [2.088, 6.318, 14.202], [5.532, 1.885, 15.061], [4.203, 3.41, 18.619], [6.22, 8.44, 14.795], [7.776, 1.846, 19.63], [2.67, 2.583, 17.763]]}, "run_times": ["melt and quench of 2 cells with the learned potential PET-MAD, 64 runs (167 atoms): 2,090 to 6,713 s each on 4 vCPUs (AMD EPYC, Intel Xeon).", "r²SCAN relaxation, 127 runs (167 atoms): 114 to 1,337 s each on 16 vCPUs (AMD EPYC, Intel Xeon).", "HSE06 single point, 4 runs (167 atoms): 432 to 1,443 s each on 16 vCPUs (AMD EPYC, Intel Xeon)."]}